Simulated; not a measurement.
{"formula": "PdF2", "space_group": "P2_1/c", "property": "refractive index and optical absorption", "method": {"name": "r²SCAN+rVV10 by independent particles, moved to HSE06's gap, without excitons, local fields, phonons or spin–orbit coupling", "program": "dft", "known_error": "In our tests on 54 crystals with direct gaps over 1.2 eV, it missed the refractive index measured below the gap by 3% on average, while Abbe numbers were about a quarter too high, and absorption near the edge was often only half the measured."}, "notes": ["If this gap lies between the filled and the empty d levels of Pd, excitations within that shell can absorb light far below it.", "The onsets share the error of HSE06's gap. We have no test on such crystals, and in our tests on nine compounds of Pd, Pt or Ir without moments, none an oxide, fluoride or chloride, HSE06 missed the measured gap by 0.3 eV on average, either way."], "caution": "Some of these results are doubtful; see the notes after them.", "structure": {"cell": {"a": 4.103, "b": 3.761, "c": 5.624, "beta": 111.98}, "sites": [["Pd", "2a", 0, 0, 0], ["F", "4e", 0.272, 0.2358, 0.8178]], "relaxed_in": "r²SCAN+rVV10", "starting_structure": "a calculated one from the Open Quantum Materials Database"}, "values": {"refractive_index_at_long_wavelengths": 2.03, "electronic_permittivity": 4.11, "refractive_index_at_589_nm": 2.17, "refractive_index_at_589_nm_by_polarisation": {"perpendicular to the bc plane": 2.03, "along b": 2.07, "along c": 2.39}, "birefringence_at_long_wavelengths": 0.312, "birefringence_at_589_nm": 0.355, "abbe_number": 7.3, "onset_of_direct_absorption_at_1_per_μm_eV": 2.85, "onset_above_band_gap_eV": 0.15, "onset_of_direct_absorption_at_10_per_μm_eV": 3.05, "direct_absorption_at_589_nm_per_μm": 0, "efficiency_of_an_ideal_solar_cell_0.5_μm_thick_by_direct_absorption_percent": 6.1}, "ground_state": {"method": "r²SCAN+rVV10", "program": "dft", "energy_above_hull_meV_per_atom": 74, "magnetic_order": "none"}, "notes_on_the_results": {"notes": ["Every transition is moved up by 1.76 eV, which makes the least direct gap 2.83 eV, as in HSE06. The band gap in HSE06 is 2.70 eV, and without phonons nothing is absorbed between the two.", "The transition across r²SCAN+rVV10's least direct gap, at Γ, is forbidden or nearly so: its Kane energy 2|p|²/m is under 0.01 eV. No transition at that point up to 3.0 eV higher has a mean Kane energy of 1 eV.", "Some polarisation reaches 1 per μm at 2.83 eV, and at 2.94 eV all of them do, a spread of 0.11 eV. The first polarisation lies nearly perpendicular to the ab plane and the last along a, 86° apart.", "Up to 10 eV, the mean ε₂, smoothed by 0.1 eV, has peaks of 6.0 at 4.1 eV and 4.6 at 8.2 eV.", "Sunlight (AM1.5G) offers 4.0 mA/cm² above the band gap of 2.70 eV, of which a film 500 nm thick on a mirror, with no reflection at its front, absorbs 2.8 by direct transitions. With only the radiative loss of a perfect absorber with that gap, a film's efficiency would be 6.1%. That is as uncertain as the absorption near the edge.", "The shift exceeds the gap that it corrects, so the strength of the absorption near the edge is uncertain. Local fields would lower the index and the absorption most for light polarised perpendicular to its layers. In our tests on four layered semiconductors, that index less the one within the layers was 0.2 to 0.6 too high, so a large birefringence may be half the real one, and a small one many times too small or of the wrong sign.", "The remaining notes are on the crystal's structure and ground state.", "The crystal lies 74 meV per atom above another structure of this formula, a measured one (COD 1008246) in space group Pa-3.", "Another structure of this formula, a measured one (COD 2310524) in space group P4_2/mnm, lies 56 meV per atom below the crystal.", "In our tests on compounds of Rh, Ir, Pd, Pt or Au with oxygen or a halogen, so narrow a gap in r²SCAN+rVV10 was typically 45 to 65% narrower than HSE06's, which may itself be too wide."]}, "run_times": {"this_property": ["HSE06 single point with band energies (6 atoms, 180 k-points, bands at 6 k-points): 9 s on 16 vCPUs (AMD EPYC).", "r²SCAN+rVV10 single point with independent-particle optics (6 atoms, 420 k-points, 210-point k-mesh for the optics, 61 bands, k·p interpolation between the k-points): 45 s on 4 vCPUs (AMD EPYC).", "r²SCAN+rVV10 single point with independent-particle optics (6 atoms, 420 k-points, 1 k-point for the optics, 19 empty bands): 17 s on 4 vCPUs (AMD EPYC).", "Together these used 6.5 vCPU-minutes."]}}